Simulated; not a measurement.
{"formula": "SmFeO3", "space_group": "Pnma", "property": "the gap and the moments in a hybrid functional", "method": {"name": "a hybrid functional, starting from the crystal as relaxed in r²SCAN+U (U = 2.5 eV on Fe)", "program": "dft", "settings": {"hybrid": "r2SCANh"}, "run_in": "r²SCANh", "as_run": ["The DFT code calculated the crystal as relaxed in r²SCAN+U, with no atom moved and in its magnetic order, in r²SCANh, which has 10% exact exchange at every range, with the rest of exchange and correlation from r²SCAN."], "in_general": "Bands and any moments are made self-consistent in the hybrid from the ground state's magnetic order, with atoms held and without spin–orbit coupling. The less a crystal screens, the more exact exchange it needs. In our tests against 125 nonmagnetic solids' measured gaps, HSE06 was mostly nearer where PBE0 gave under 5 eV, which averaged 0.5 too wide. PBE0 was nearer above. Beyond 6.5 eV both fell short. The DFT code gives the levels and the moments, and our own scripts find the band edges among them.", "caveats": ["The 4f electrons of Sm are held in the core, so these bands lack their levels, some of which may really lie inside a gap.", "Our PAW files hold the 4f electrons of Sm in the core, as those of a trivalent ion, so its 4f moments and levels are left out unless a method treats that shell by name."]}, "notes": ["The DFT code calculated the crystal as relaxed in r²SCAN+U, with no atom moved and in its magnetic order, in r²SCANh, which has 10% exact exchange at every range, with the rest of exchange and correlation from r²SCAN.", "The 4f electrons of Sm are held in the core, so these bands lack their levels, some of which may really lie inside a gap."], "structure": {"cell": {"a": 5.626, "b": 7.716, "c": 5.384}, "sites": [["Sm", "4c", 0.061, 0.25, 0.5157], ["Fe", "4a", 0, 0, 0], ["O", "4c", 0.4697, 0.25, 0.4024], ["O", "8d", 0.2012, 0.5512, 0.3]], "relaxed_in": "r²SCAN+U (U = 2.5 eV on Fe)", "starting_structure": "a measured one from the Crystallography Open Database"}, "values": {"band_gap_by_r²SCANh_in_eV": 3.08}, "notes_on_the_results": {"notes": ["Band gap (r²SCANh): 3.08 eV, direct, at the zone-boundary point k = (0, 0.5, 0.5). r²SCAN+U's own gap is 2.67 eV, and direct. Here k is in the reciprocal axes of the conventional cell.", "Moments in r²SCANh: Fe 3.94 (3.93 before) μB, with a net moment of 0.00 μB per formula unit."]}, "run_times": {"this_calculation": ["r²SCANh single point with band energies (20 atoms, 36 k-points, bands at 8 k-points, spin-polarised): 5.5 min on 16 vCPUs (AMD EPYC).", "PBEsol+U single point (20 atoms, 18 k-points, spin-polarised): 9 s on 4 vCPUs (AMD EPYC).", "r²SCANh single point (20 atoms, 36 k-points, spin-polarised): 1.7 min on 16 vCPUs (AMD EPYC).", "Together these used 1.9 vCPU-hours."]}}